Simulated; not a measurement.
{"formula": "Y2TaPt4Ga3", "space_group": "P-4m2", "property": "Bader charges", "method": {"name": "r²SCAN, with Bader's analysis of the density", "program": "our DFT code", "known_error": "In our tests on over 100 crystals, our DFT code's and VASP's mean charges of an element differed by 0.01 e in the median, and by about 0.3 e at most, in perchlorates, where our DFT code's match a calculation with all the electrons."}, "notes": ["Sites are numbered by element in the order of the structure's list, and are given only where an element's atoms differ by 0.05 e or more.", "A Bader charge is not an oxidation state: in a salt it's usually smaller, and in an alloy it also counts how the atoms share the space.", "Our own script averages the atoms' charges, and gives any maximum of the density on a bond between two like atoms of a non-metal or metalloid to those atoms.", "Electrons between the atoms, as in an electride, count as an atom's unless the density has a maximum there.", "The values leave out spin–orbit coupling."], "caution": "The crystal's structure or ground state is in some doubt; see the notes after the results.", "structure": {"cell": {"a": 4.11, "c": 11.037}, "sites": [["Y", "2g", 0, 0.5, 0.2593], ["Ta", "1a", 0, 0, 0], ["Pt", "1c", 0.5, 0.5, 0.5], ["Pt", "1d", 0, 0, 0.5], ["Pt", "2g", 0, 0.5, 0.8569], ["Ga", "1b", 0.5, 0.5, 0], ["Ga", "2g", 0, 0.5, 0.634]], "relaxed_in": "r²SCAN", "starting_structure": "a calculated one from the Alexandria database"}, "values": {"mean_charges_e": {"Y": 1.82, "Ta": 1.33, "Pt": -1.48, "Ga": 0.32}, "charges_of_unlike_sites_e": {"Pt1": -1.0, "Pt2": -0.98, "Pt3": -1.97, "Ga1": 0.26, "Ga2": 0.34}, "mean_basin_volumes_Å3": {"Y": 15.5, "Ta": 15.4, "Pt": 24.4, "Ga": 14.2}}, "ground_state": {"method": "r²SCAN", "program": "our DFT code", "energy_above_hull_meV_per_atom": 81, "magnetic_order": "ferromagnetic", "kind_of_order_is_decided_in_this_method": false}, "notes_on_the_results": {"notes": ["The remaining notes are on the crystal's structure and ground state.", "The magnetic order is undecided, since a rougher run with opposed spins, which are slight within the atomic spheres, ended near or below parallel spins and wasn't followed up. DFT often gives a metal weak moments that the real one lacks, so this one's may not be real.", "The moments vanish in a run with spin–orbit coupling, so the magnetic order that is given may exist only without it."]}, "run_times": {"this_property": ["Our DFT code, r²SCAN single point with Bader charges (10 atoms, 432 k-points, spin-polarised): 4.6 min on 4 vCPUs (Intel Xeon)."]}}